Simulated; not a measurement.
{"formula": "HfV4Ru5", "space_group": "P4/mmm", "property": "Mössbauer parameters", "of": {"nucleus": "99Ru"}, "method": {"name": "r²SCAN", "program": "dft", "known_error": "In our tests its isomer shifts missed 11 measured ones by 0.06 mm/s on average, of a range of 1.9."}, "notes": ["The parameters are for atoms at rest. Velocities are for the γ ray of 89.4 keV. The coupling is eQVzz, for the excited level's tabulated quadrupole moment Q of +231 mb (Stone, IAEA, INDC(NDS)-0833, 2021). A site's number counts its element's sites in the structure's order.", "The hyperfine field rests on the calculated magnetic order, leaves out its orbital and dipolar parts, which can be as large, and isn't given as a value. In our tests on two oxides, with parallel spins, it was 0.9 and 2.9 times the measured one.", "The isomer shift is against Ru metal, from the density at the nucleus by a straight line that is fitted to the measured shifts of 11 sites. Four of those are complex ions, which we calculated in salts of our own choice. We haven't compared this nucleus's calculated couplings with measured ones.", "Spin–orbit coupling is left out, which can move the gradients at and beside Hf. In our tests it moved some heavy elements' by next to nothing, and Bi's in Bi₂Se₃ by over half.", "The gradients are those of the magnetic state, whose order, uneven filling of the orbitals or slight distortion can give a site a gradient or an asymmetry that the structure's symmetry forbids.", "The remaining notes are on the crystal's structure and ground state.", "r²SCAN can give a metal moments that are too large, or that the real one lacks, and can choose the wrong order."], "caution": "The crystal's structure or ground state is in some doubt; see the notes after the results.", "structure": {"cell": {"a": 2.979, "c": 15.917}, "sites": [["Hf", "1a", 0, 0, 0], ["V", "2g", 0, 0, 0.2117], ["V", "2g", 0, 0, 0.4044], ["Ru", "1d", 0.5, 0.5, 0.5], ["Ru", "2h", 0.5, 0.5, 0.127], ["Ru", "2h", 0.5, 0.5, 0.3124]], "relaxed_in": "r²SCAN", "starting_structure": "a calculated one from the Alexandria database"}, "values": {"sites": {"Ru1": {"isomer_shift_mm_per_s": 0.07, "quadrupole_coupling_mm_per_s": 0.04, "Vzz_1e21_V_per_m2": 0.53, "asymmetry": 0, "Vzz_axis": "along c", "contact_hyperfine_field_T": null}, "Ru2": {"isomer_shift_mm_per_s": 0.06, "quadrupole_coupling_mm_per_s": -0.35, "Vzz_1e21_V_per_m2": -4.53, "asymmetry": 0, "Vzz_axis": "along c", "contact_hyperfine_field_T": null}, "Ru3": {"isomer_shift_mm_per_s": 0.08, "quadrupole_coupling_mm_per_s": -0.04, "Vzz_1e21_V_per_m2": -0.46, "asymmetry": 0, "Vzz_axis": "along c", "contact_hyperfine_field_T": null}}, "mean_isomer_shift_mm_per_s": 0.07}, "ground_state": {"method": "r²SCAN", "program": "dft", "energy_above_hull_meV_per_atom": 68, "magnetic_order": "antiferromagnetic", "kind_of_order_is_decided_in_this_method": false}, "notes_on_the_results": {"notes": ["At Ru1 the calculation gives a contact hyperfine field of size 5.0 T.", "At Ru2 the calculation gives a contact hyperfine field of size 0.8 T.", "At Ru3 the calculation gives a contact hyperfine field of size 2.9 T.", "By Löwdin's projections, Ru1's d orbitals hold 7.35 electrons, and dxy + dx²−y² − (dxz + dyz)/2 − dz² is +0.01, with z along the axis of Vzz; Ru2's d orbitals hold 7.33 electrons, and dxy + dx²−y² − (dxz + dyz)/2 − dz² is −0.10, with z along the axis of Vzz; Ru3's d orbitals hold 7.35 electrons, and dxy + dx²−y² − (dxz + dyz)/2 − dz² is 0.00, with z along the axis of Vzz. These counts move charge from anions to cations, so they compare only between sites with like neighbours, and to about 0.03 electron. A positive imbalance makes Vzz more positive, but uneven p orbitals, which aren't counted, often outweigh it.", "The remaining notes are on the crystal's structure and ground state.", "The magnetic order is undecided, since the lowest states are too close to rank with confidence."]}, "run_times": {"this_property": ["r²SCAN single point with electric field gradients, 2 runs (20 atoms, spin-polarised): 68 s (648 k-points) and 85 s (324 k-points) on 16 vCPUs (AMD EPYC).", "r²SCAN single point (20 atoms, 338 k-points, spin-polarised): 63 s on 16 vCPUs (AMD EPYC).", "Together these used 58 vCPU-minutes."]}}